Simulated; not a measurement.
{"formula": "GaAlN2", "space_group": "P-4m2", "property": "point defect", "of": {"defect": "V on Ga's site"}, "method": {"name": "HSE06 supercell at one k-point, with the atoms held where r²SCAN left them after a search in PBEsol, and corrected for its size", "program": "VASP 6.6.1, with our DFT code for the band gap and the permittivities, and pydefect 0.10.1 for the correction", "known_error": "Twelve levels of V to Ni in five semiconductors, none an oxide or halide, lay 0.2 eV too near the valence band on average and up to 0.75."}, "notes": ["Charges from +2 to −2 were calculated, in a supercell of 72 atoms whose images lie 9.9 Å apart. There, at one mean-value k-point, away from Γ, VASP relaxed 22 defect structures with PBEsol, and then, with r²SCAN, the best at each charge that the defect held. A relaxation stops, often at its first step in the second functional, once it is predicted to gain under 4 meV more in the first or 8 meV in the second, and that gain is counted. One that runs out of steps may have up to 50 meV left. The size correction (after Kumagai and Oba) uses a static permittivity of 8.8 to 8.9 by axis.", "VASP then ran HSE06 on four of the defect's structures and on the perfect cell, with the atoms held. Those are the states that were stable in r²SCAN or might become so, with any other spin that lay lowest in PBEsol but that neither of the two could hold, and the hybrid hasn't tested any other charge. The valence-band top is the perfect cell's highest level, moved by r²SCAN's step from its k-point to the true top, and the gap of 4.2 eV is HSE06's by our DFT code.", "Where V has a partly filled d or f shell, its levels are less sure, since its structures and spins come from semilocal functionals, and a hybrid too can misplace such a shell.", "Only the nearest neighbours are listed, so longer bonds may be left out.", "The remaining notes are on the crystal's structure and ground state.", "The gap in r²SCAN is typically 20 to 30% too narrow, by our tests."], "caution": "Some of these results are doubtful; see the notes after them.", "structure": {"cell": {"a": 3.139, "c": 4.423}, "sites": [["Ga", "1a", 0, 0, 0], ["Al", "1c", 0.5, 0.5, 0.5], ["N", "2g", 0, 0.5, 0.2609]], "relaxed_in": "r²SCAN", "starting_structure": "a calculated one from the Open Quantum Materials Database"}, "values": {"host_band_gap_eV": 4.17, "stable_charges": [2, 1, 0], "transition_levels": [{"charges": "+2/+1", "above_valence_band_eV": 1.07, "below_conduction_band_eV": 3.1}, {"charges": "+1/0", "above_valence_band_eV": 2.07, "below_conduction_band_eV": 2.1}]}, "ground_state": {"method": "r²SCAN", "program": "our DFT code", "energy_above_hull_meV_per_atom": 16, "magnetic_order": "none"}, "notes_on_the_results": {"notes": ["As the Fermi level rises through the gap, the defect's charge goes from +2 to +1, then 0. (+2/+1) lies 1.07 eV above the valence-band top and 3.10 eV below the conduction-band bottom. (+1/0) lies 2.07 eV above the valence-band top and 2.10 eV below the conduction-band bottom. No negative state was found to be stable in the gap (though the crossing (0/−1) lies only 0.17 eV inside the conduction band).", "Counting from the valence-band top, the study from r²SCAN's energies, in the same gap, has (+2/+1) at 1.58 eV; (+1/0) at 2.37 eV.", "At a charge of +2, it has 4 N at 1.84 Å, where Ga had 4 N at 1.95 Å. At a charge of +1, with one unpaired electron and 91% of the atoms' spin on one V, it has 4 N at 1.90 Å, where Ga had 4 N at 1.95 Å. At a charge of 0, with two unpaired electrons and 94% of the atoms' spin on one V, it has 4 N at 1.98 Å, where Ga had 4 N at 1.95 Å.", "HSE06 often makes so wide a gap too narrow, by a few tenths of an eV or, in the widest, by over 2 eV, so levels may lie further from one edge or both than is given, and one just inside the true gap may be missed.", "The remaining notes are on the crystal's structure and ground state.", "Another structure of this formula, one from the Materials Project in space group P3m1, lies 8 meV per atom below the crystal."]}, "run_times": {"this_property": ["Our DFT code, r²SCAN single point (4 atoms, 192 k-points): 4 s on 4 vCPUs (Intel Xeon).", "Our DFT code, HSE06 single point with band energies (4 atoms, 108 k-points, bands at 1 k-point): 6 s on 16 vCPUs (Intel Xeon).", "Our DFT code, r²SCAN single point with band energies (4 atoms, 567 k-points, bands at 4 k-points): 5 s on 4 vCPUs (Intel Xeon).", "Our DFT code, r²SCAN DFPT Γ-point phonons, permittivity and Born charges with their ground state (4 atoms, 192 k-points, further k-points of its own for the field's response): 11 s on 4 vCPUs (AMD EPYC).", "pydefect, finite-size charge corrections, 23 runs: 1 to 3 s each on 4 vCPUs (AMD EPYC), summing to 50 s.", "Its runs, timed or not, include those on the perfect crystal, and the semilocal search for the defect's structures."]}}